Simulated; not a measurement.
{"formula": "Ti(HPO3)2", "space_group": "P-3", "property": "band gap", "method": {"name": "HSE06, without phonons or spin–orbit coupling, but for the values that name the coupling", "program": "dft"}, "notes": ["HSE06's band edges were sought on its k-mesh, at points where the ground state's bands lie at or near their edges, and where its own levels pointed to a narrower gap. So a place that symmetry doesn't fix is usually taken from those bands, and is only rough.", "Coordinates of k are in the reciprocal axes of the conventional cell."], "values": {"band_gap_eV": 4.79, "gap_type": "indirect", "valence_top_at": "near k = (0, 0, 0.25)", "conduction_bottom_at": "L", "least_direct_gap_eV": 4.87, "least_direct_gap_at": "near k = (0.29, 0, 0.12)", "band_gap_with_spin_orbit_eV": 4.79}, "structure": {"cell": {"a": 5.059, "c": 5.647}, "sites": [["Ti", "1a", 0, 0, 0], ["H", "2d", "1/3", "2/3", 0.523], ["P", "2d", "1/3", "2/3", 0.2762], ["O", "6g", 0.0882, 0.3479, 0.1987]], "relaxed_in": "r²SCAN+U+rVV10 (U = 1.4 eV on Ti)", "starting_structure": "a calculated one from the Alexandria database"}, "ground_state": {"method": "r²SCAN+U+rVV10", "program": "dft", "energy_above_hull_meV_per_atom": 0, "band_gap_eV": 3.63, "magnetic_order": "none"}, "notes_on_the_results": {"notes": ["Spin–orbit coupling doesn't change the gap in r²SCAN on this structure, and so is taken not to change HSE06's."], "on_the_method": {"known_error": "In our tests on 35 oxides of early transition metals to which it gave over 4 eV, HSE06's gap was always wider than the measured one, mostly an edge of absorption, by 1.0 eV on average."}}, "run_times": {"this_property": ["HSE06 single point with band energies, 2 runs (11 atoms, 4×4×4 k-mesh): 13 s (bands at 2 k-points) and 14 s (bands at 1 k-point) on 16 vCPUs (Intel Xeon).", "r²SCAN single point, 2 runs (11 atoms): 7 s (81 k-points) and 16 s (375 k-points) on 4 vCPUs (Intel Xeon).", "r²SCAN single point with band energies, 2 runs (11 atoms, 81 k-points): 12 s (bands at 63 k-points) and 16 s (bands at 92 k-points) on 4 vCPUs (Intel Xeon).", "r²SCAN+SOC single point with band energies (11 atoms, 81 k-points, with a search for the band edges over many further k-points): 7 s on 16 vCPUs (Intel Xeon).", "Together these used 12 vCPU-minutes.", "Of these, the runs added for a hybrid functional (methods run: HSE06) used 7.2 vCPU-minutes.", "Of these, the runs added for a study of the band edges with spin–orbit coupling (methods run: r²SCAN, r²SCAN+SOC) used 5.3 vCPU-minutes.", "A calculation may also rest on runs that weren't added for it."]}}